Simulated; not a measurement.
{"formula": "ThIr5", "space_group": "P6/mmm", "property": "optical response and colour of a metal", "method": {"name": "r²SCAN", "program": "dft", "known_error": "In our tests on 21 metals, its reflectance near 633 nm missed the measured one by 4 percentage points in the median, but by 19 to 28 in copper, TiN and AuAl₂, and in an earlier test by 38 in VN."}, "notes": ["The spectrum is that of independent particles, without local fields or spin–orbit coupling. The free electrons' damping isn't calculated, but taken as 0.1 eV. The transitions between bands are smeared by 0.1 eV, and their lifetimes, which would smooth peaks and dips, are left out.", "A reflectance is a flat surface's at normal incidence, and the colour is that of its mirror reflection in daylight. They and ε are means over polarisations. The film is free-standing and has that mean ε, and the sunlight is AM1.5G. The sphere is far smaller than the wavelength, and a value for a range is a mean over photon energy.", "The lowest plasmon is taken as the first energy at which ε₁ rises through zero with an ε₂ under 2, or under 5 if that zero is sharp. The strongest peak of energy loss can lie far higher. Over 8 eV ε₁ often grazes zero, so the plasmon can be many eV wide, and another zero could have counted. Its energy hasn't been tested against measurement."], "structure": {"cell": {"a": 5.298, "c": 4.349}, "sites": [["Th", "1a", 0, 0, 0], ["Ir", "2c", "1/3", "2/3", 0], ["Ir", "3g", 0.5, 0, 0.5]], "relaxed_in": "r²SCAN", "starting_structure": "a measured one from the Crystallography Open Database"}, "values": {"unscreened_plasma_energy_of_free_electrons_eV": 4.95, "least_unscreened_plasma_energy_over_polarisations_eV": 4.43, "polarisation_of_plasmon_and_onset": "along c", "lowest_plasmon_eV": 10.7, "interband_onset_eV": null, "reflectance_percent": {"450 nm": 57, "550 nm": 64, "633 nm": 70, "650 nm": 70}, "permittivity_at_633_nm": {"ε1": -14, "ε2": 21}, "interband_ε2": {"0.5 eV": 133, "0.75 eV": 74, "1 eV": 60, "1.25 eV": 56, "1.5 eV": 43, "2 eV": 20, "3 eV": 16, "5 eV": 10}, "plasmonic_quality_−ε1/ε2_at_633_nm": 0.67, "colour_CIELAB": {"L*": 84, "a*": 2, "b*": 6, "C*": 7}, "sunlight_absorbed_by_an_opaque_piece_percent": 31, "daylight_through_a_10_nm_film_percent": 21, "width_of_hyperbolic_range_eV": 0.0, "absorption_of_a_small_sphere_in_water_um2_per_um3": {"400 to 700 nm": 13, "700 to 1350 nm": 2.7}, "mean_interband_ε2_from_800_to_2500_nm": 66}, "ground_state": {"method": "r²SCAN", "program": "dft", "energy_above_hull_meV_per_atom": 30, "magnetic_order": "none"}, "notes_on_the_results": {"notes": ["The free electrons' plasma energy is 4.95 eV (4.4 across c and 5.8 along c). The plasmon is given for light polarised along c, where the crystal conducts best. That polarisation's ε₁ first rises through zero at 8.76 eV, but with an ε₂ of 3.4 that is too damped to count as a plasmon. With such a loss a zero counts only if its width is under a fifth of its energy, and this one's width is 2.57 eV. The lowest zero that is sharp, or has little loss, is the plasmon at 10.70 eV.", "For light polarised along c, the ε₂ of the transitions between bands is already over 1 at 0.3 eV, the lowest energy that is looked at, so no onset is given. A clear window, in which it stays under 1 just above the plasmon, is looked for only where the plasmon lies under 5 eV.", "At 633 nm, by axis, ε is −7.2 + 24i across c and −28 + 17i along c. Depending on the polarisation, it reflects 63% across c and 83% along c, a contrast of 21 points by the unrounded values.", "The absorption of a small sphere of it in water has no strong, clear peak between 0.5 and 5 eV, but rises to 51 μm² per μm³ by 5 eV. The sphere's plasmon needs ε₁ near −3.5 and a small ε₂.", "From 2.55 eV to 2.63 eV, ε₁ is negative for one polarisation and positive for another. But to count as hyperbolic it has to be larger in size than ε₂ in both, and no such range is 0.05 eV wide. Within that stretch it comes nearest at 2.60 eV, where ε is 0.18 + 20i across c and −11 + 12i along c."]}, "run_times": {"this_property": ["r²SCAN single point with independent-particle optics (6 atoms, 640 k-points, 69 empty bands): 9.6 min on 4 vCPUs (AMD EPYC)."]}}